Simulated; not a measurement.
{"formula": "K2Ca3Si3O10", "space_group": "C2/c", "property": "Bader charges", "method": {"name": "r²SCAN, with Bader's analysis of the density", "program": "our DFT code", "known_error": "In our tests on over 100 crystals, our DFT code's and VASP's mean charges of an element differed by 0.01 e in the median, and by about 0.3 e at most, in perchlorates, where our DFT code's match a calculation with all the electrons."}, "notes": ["Sites are numbered by element in the order of the structure's list, and are given only where an element's atoms differ by 0.05 e or more.", "A Bader charge is not an oxidation state: in a salt it's usually smaller, and in an alloy it also counts how the atoms share the space.", "Our own script averages the atoms' charges, and gives any maximum of the density on a bond between two like atoms of a non-metal or metalloid to those atoms.", "The remaining notes are on the crystal's structure and ground state.", "The gap in r²SCAN is typically 20 to 30% too narrow, by our tests."], "values": {"mean_charges_e": {"K": 0.84, "Ca": 1.63, "Si": 3.31, "O": -1.65}, "charges_of_unlike_sites_e": {"O1": -1.62, "O2": -1.63, "O3": -1.71, "O4": -1.64, "O5": -1.64}, "mean_basin_volumes_Å3": {"K": 17.1, "Ca": 12.0, "Si": 2.8, "O": 15.9}}, "structure": {"cell": {"a": 10.35, "b": 10.584, "c": 9.818, "beta": 118.19}, "sites": [["K", "8f", 0.1462, 0.124, 0.0111], ["Ca", "4e", 0, 0.1309, 0.25], ["Ca", "8f", 0.1077, 0.3812, 0.4842], ["Si", "4e", 0, 0.6596, 0.25], ["Si", "8f", 0.2168, 0.1366, 0.7094], ["O", "8f", 0.0586, 0.4157, 0.9088], ["O", "8f", 0.1169, 0.3141, 0.2237], ["O", "8f", 0.1312, 0.2461, 0.7601], ["O", "8f", 0.1431, 0.1437, 0.52], ["O", "8f", 0.1893, 0.0022, 0.7697]], "relaxed_in": "r²SCAN", "starting_structure": "a calculated one from the Materials Project"}, "ground_state": {"method": "r²SCAN", "program": "our DFT code", "energy_above_hull_meV_per_atom": 0, "magnetic_order": "none"}, "run_times": {"this_property": ["Our DFT code, r²SCAN single point with Bader charges (36 atoms, 100 k-points): 31 s on 16 vCPUs (AMD EPYC)."]}}